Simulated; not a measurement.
{"formula": "ZnMoF5", "space_group": "C2/c", "property": "magnetic ordering temperature, exchange couplings and magnons", "method": {"name": "r²SCAN+U (U = 2.7 eV on Mo) fit to collinear orders' energies, with a classical Monte Carlo", "program": "The DFT code and UppASD 6.0.2", "known_error": "On oxides and fluorides with a U it was mostly too low, and came within a quarter of the measured ordering temperature for 7 of 9 in our first test but only 1 of 11 in a second, where it gave 0.1 to 2 times the measured one, and it was far too high for a ferromagnetic iodide."}, "notes": ["These values belong to the calculated collinear order, which may well not be the real one, and another order would have others.", "The couplings are from the energies of collinear orders, with the relaxed crystal held. 16 runs were made, in cells of up to 28 atoms. The k-meshes have 30 to 63 points.", "The model leaves out anisotropy, which can hold a collinear order against a small gain.", "The Curie–Weiss temperature is much rougher than an ordering temperature, and can have the wrong sign where couplings compete.", "A coupling's neighbours are the number of such pairs that an atom of its first site has, on average.", "With the same couplings, quantum spins S would have mean-field and Curie–Weiss temperatures (S + 1)/S times as large as these classical ones.", "With a U the couplings and magnons may still be too strong. Classical spins order too low, which can hide that in the temperature.", "The remaining notes are on the crystal's structure and ground state.", "The gap in r²SCAN+U may be too narrow, but a U on Mo or W can also open a gap in a crystal that is really a metal.", "r²SCAN+U can choose the wrong magnetic order, or give one to a crystal that really has none."], "caution": "Some of these results are doubtful; see the notes after them.", "structure": {"cell": {"a": 8.568, "b": 6.447, "c": 7.668, "beta": 115.16}, "sites": [["Zn", "4e", 0, 0.5156, 0.25], ["Mo", "4a", 0, 0, 0], ["F", "4e", 0, 0.8724, 0.25], ["F", "8f", 0.0311, 0.308, 0.455], ["F", "8f", 0.2424, 0.4383, 0.8503]], "relaxed_in": "r²SCAN+U (U = 2.7 eV on Mo)", "starting_structure": "a calculated one from the Alexandria database"}, "values": {"neel_temperature_K": null, "mean_field_temperature_K": null, "curie_weiss_temperature_K": 0.53, "model_keeps_the_order": false, "magnon_bandwidth_meV": null, "mean_spins_with_what_they_induce_μB": {"Mo": 3.0}, "chief_couplings": [{"pair": "Mo–Mo", "distance_Å": 3.83, "neighbours": 2, "spins": "opposed", "J_meV": -0.42}, {"pair": "Mo–Mo", "distance_Å": 5.36, "neighbours": 2, "spins": "parallel", "J_meV": 0.11}, {"pair": "Mo–Mo", "distance_Å": 5.36, "neighbours": 2, "spins": "parallel", "J_meV": 0.08}, {"pair": "Mo–Mo", "distance_Å": 5.43, "neighbours": 4, "spins": "opposed", "J_meV": 0.12}, {"pair": "Mo–Mo", "distance_Å": 6.45, "neighbours": 2, "spins": "parallel", "J_meV": 0.04}, {"pair": "Mo–Mo", "distance_Å": 7.5, "neighbours": 4, "spins": "opposed", "J_meV": 0.0}, {"pair": "Mo–Mo", "distance_Å": 7.67, "neighbours": 2, "spins": "parallel", "J_meV": 0.0}]}, "ground_state": {"method": "r²SCAN+U", "program": "dft", "energy_above_hull_meV_per_atom": 64, "magnetic_order": "antiferromagnetic", "kind_of_order_is_decided_in_this_method": false}, "notes_on_the_results": {"notes": ["They are fitted to E = −Σ J e·e over pairs of unit vectors, so a positive J favours parallel spins. There are 7 couplings, out to 7.7 Å, which take in those of longer bonds. The fit has no separate term for one bond within that reach, at 7.58 Å, so its coupling is either missing or taken in by others. The fit misses the energies by 0.00 meV per spin, where those energies span 1.3 meV per spin. One of the orders lies 0.11 meV per spin below the calculated order.", "All of one atom's couplings add up to: Mo +0.81 meV. In such a sum each counts as positive where it favours this order. In the model, parallel spins lie 0.34 meV per spin above this order, with the structure held.", "Cooled in UppASD, the model ends in a spiral or canted state, 0.12 meV per spin below this order. That gain is 23.2% of the cooled state's energy. In that state the Mo–Mo pairs at 5.36 Å that are parallel in this order have a mean cosine of −0.31, and the Mo–Mo pairs at 5.43 Å that are opposed in this order have a mean cosine of +0.69.", "In a classical Monte Carlo (UppASD) the cooled state orders at 1.9 K, against 4.1 K in mean field. Since that state isn't the collinear order that was calculated, neither of its temperatures is given as a value.", "The remaining notes are on the crystal's structure and ground state.", "The crystal's relaxation moved far from the starting structure.", "The magnetic order is undecided, since the lowest states are too close to rank with confidence.", "The gap depends on the order: in r²SCAN+U and on the same k-points, another state, with a net moment of 3.0 μB per formula unit, has a gap that is 0.32 eV narrower."]}, "run_times": {"this_property": ["r²SCAN+U single point, 15 runs (spin-polarised): from 8 s to 15 s (both of those: 28 atoms, 30 k-points) on 16 vCPUs (AMD EPYC), summing to 2.9 min.", "r²SCAN+U single point (14 atoms, 63 k-points, spin-polarised): 15 s on 4 vCPUs (AMD EPYC).", "UppASD, classical Heisenberg Monte Carlo temperature scan with the model's ground state (2 spins and 18 couplings per cell, supercells of some thousands of spins): 62 s on 16 vCPUs (AMD EPYC).", "Together these used 64 vCPU-minutes."]}}